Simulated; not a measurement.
{"formula": "Zr2CoRh", "space_group": "Pmn2_1", "property": "orbital make-up of the electronic states", "method": {"name": "r²SCAN, with Löwdin's projections of the states", "program": "our DFT code", "known_error": "In our tests on 61 crystals, our DFT code and VASP agreed within 0.05 eV on a centre and 1 point on a share nine times in ten, but another choice of orbitals often changes a share by 10 to 60% of itself, and typically moves a centre by 0.1 eV, or by 0.3 for an early metal's d and 0.7 for a metal's p."}, "notes": ["Our DFT code projects the states on free atoms' orbitals, made orthogonal by Löwdin's method, and our own script averages over energy, so counts and shares are approximate.", "A shell's centre is the mean energy of the middle 80% of its filled states, over all its element's atoms, and its marks are the means around their 10% and 90% points. Its count includes its share of the bonds, so a formally empty shell has one too.", "Energies are from the Fermi level, and states are counted down to −12 eV, or −17 for Zr 4d. A shell may have gaps between its marks, so its centre is a mean and needn't be a level. Weight in a distant band can pull a mark far out, and the centre too.", "Densities of states are of both spins, and are converged to about 5%, except beside narrow peaks and in dips. Those at the Fermi level are averaged over about 0.1 eV, so beside a steep edge they take in its tail.", "The rest of the states lies in shells that aren't named, such as most elements' outer s, or in no orbital, as between the atoms. Most metals' empty p shells aren't projected on, so their neighbours' counts and shares take in part of that weight.", "The remaining notes are on the crystal's structure and ground state.", "r²SCAN puts the magnetic metals Cr, Fe and Co too low in energy beside many of their compounds, so one that has been made can seem unstable, most of all where that element is among its competing phases.", "r²SCAN can give a metal moments that are too large, or that the real one lacks, and can choose the wrong order."], "values": {"filled_shells": {"Zr 4d": {"electrons_per_atom": 3.0, "centre_eV": -2.36, "lower_mark_eV": -4.2, "upper_mark_eV": -0.5}, "Co 3d": {"electrons_per_atom": 7.9, "centre_eV": -1.79, "lower_mark_eV": -3.3, "upper_mark_eV": -0.8}, "Rh 4d": {"electrons_per_atom": 8.3, "centre_eV": -3.12, "lower_mark_eV": -4.2, "upper_mark_eV": -1.4}}, "states_at_the_fermi_level_per_eV_per_atom": 0.49, "mean_states_per_eV_per_atom_in_ranges_from_the_fermi_level": {"−1.5 to 0 eV": 1.14, "−0.3 to 0 eV": 0.61, "0 to 0.3 eV": 0.69, "0 to 1.5 eV": 0.75}, "shares_at_the_fermi_level_percent": {"Zr 4d": 54, "Co 3d": 18, "Rh 4d": 8, "the rest": 19}, "states_at_the_fermi_level_per_eV_per_atom_of_its_element": {"Zr 4d": 0.53, "Co 3d": 0.35, "Rh 4d": 0.16}}, "structure": {"cell": {"a": 4.373, "b": 6.084, "c": 5.195}, "sites": [["Zr", "2a", 0, 0.0724, 0], ["Zr", "2a", 0, 0.5771, 0.2225], ["Co", "2a", 0, 0.2026, 0.5305], ["Rh", "2a", 0, 0.7025, 0.7037]], "relaxed_in": "r²SCAN", "starting_structure": "a calculated one from the Open Quantum Materials Database"}, "ground_state": {"method": "r²SCAN", "program": "our DFT code", "energy_above_hull_meV_per_atom": 80, "magnetic_order": "antiferromagnetic"}, "notes_on_the_results": {"notes": ["Within 1.5 eV of the Fermi level the density of states, per eV and atom and averaged over about 0.1 eV, is highest (1.95) at −1.30 eV. It stays above half of that from −2.48 to −0.83 eV, which reaches beyond those 1.5 eV. Within 1.5 eV of the Fermi level it is lowest (0.48) at −0.05 eV."]}, "run_times": {"this_property": ["Our DFT code, r²SCAN single point with density of states, 2 runs (8 atoms, 336 k-points, 2,145-point k-mesh for the density of states, spin-polarised): 1.9 to 3.7 min each on 16 vCPUs."]}}